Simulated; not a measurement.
{"formula": "LaNiBi", "space_group": "F-43m", "property": "spin–orbit splittings at the band edges", "method": {"name": "r²SCAN with spin–orbit coupling", "program": "dft", "known_error": "In our tests on 11 semiconductors with no atom heavier than tellurium, r²SCAN's split-off energies were typically 5% under the measured ones (in Carrier and Wei, arXiv:cond-mat/0403409), while its gaps are usually too narrow, and its spin splittings have had only one test against measurement (Sakano et al., arXiv:1205.3005)."}, "notes": ["The bands, and so the gap, were made self-consistent with spin–orbit coupling, with no atom moved.", "Coordinates of k are in the reciprocal axes of the conventional cell.", "The remaining notes are on the crystal's structure and ground state.", "Without spin–orbit coupling, the gap in r²SCAN of a compound of Pb, Bi or Po can be far wider than the real one, as it is in PbTe and Bi₂Te₃.", "With spin–orbit coupling a gap in r²SCAN is usually too narrow, so it needn't be nearer the real one than the gap without."], "caution": "The crystal's structure or ground state is in some doubt; see the notes after the results.", "values": {"r²SCAN_gap_without_the_coupling_eV": 0.5, "r²SCAN_gap_with_the_coupling_eV": 0.39, "valence_top_at": "Γ", "conduction_bottom_at": "near k = (0.74, 0.03, 0.01)", "valence_split_off_energy_eV": 0.46, "valence_spin_splitting_meV": 0, "conduction_spin_splitting_meV": 34}, "structure": {"cell": {"a": 6.705}, "sites": [["La", "4a", 0, 0, 0], ["Ni", "4c", 0.25, 0.25, 0.25], ["Bi", "4b", 0.5, 0.5, 0.5]], "relaxed_in": "r²SCAN", "starting_structure": "a calculated one from the Open Quantum Materials Database"}, "ground_state": {"method": "r²SCAN", "program": "dft", "energy_above_hull_meV_per_atom": 115, "magnetic_order": "none"}, "notes_on_the_results": {"notes": ["Without the coupling, the valence edge at Γ is a threefold level. With it, the edge there is fourfold, counting spins, and a twofold level lies 458 meV lower, which is the split-off energy.", "Without the coupling, the conduction edge isn't a threefold level that lies clear of the other bands, so it gets no split-off energy.", "Spins at the valence edge: the band's two branches lie within 1 meV of each other. At Γ the level is fourfold, or nearly, so no one linear coefficient describes it.", "Spins at the conduction edge: the band's two branches lie 34 meV apart. The edge is a valley away from the k-points at which time reversal makes them meet, so it has no linear coefficient. Of such points the band comes nearest to the edge at X, 22 meV higher, near which its branches part by 2αk, with α of 0.52 eV Å across [1 0 0] and next to nothing along it.", "The remaining notes are on the crystal's structure and ground state.", "Learned potentials relaxed some other structures of this formula and put them higher, and DFT didn't calculate them, so one may still be lower."]}, "run_times": {"this_property": ["r²SCAN+SOC single point with band energies (3 atoms, 6×6×6 k-mesh, with a search for the band edges over many further k-points): 19 s on 4 vCPUs (AMD EPYC)."]}}